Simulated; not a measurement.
{"formula": "CoSb3", "space_group": "Im-3", "property": "relaxed structure and ground state", "method": {"name": "rVV10", "program": "VASP 6.6.1", "in_general": "The crystal is relaxed with density functional theory in VASP, a plane-wave PAW code, using rVV10, a nonlocal van der Waals functional, with spin. DFT starts from a learned potential's guess (PET-MAD or PET-OMat) where that lies near the starting structure, and from the starting structure too where the guess goes far. A few collinear magnetic orders are tried wherever a moment survives, and the relaxation keeps the starting symmetry unless such an order lowers it. All this is at 0 K, for perfectly ordered crystals, without zero-point energy, spin–orbit coupling or a Hubbard U. VASP gives the energies, forces and stresses, and our own optimiser moves the atoms and the cell, with the stress corrected for the finite cutoff."}, "structure": {"cell": {"a": 9.221}, "sites": [["Co", "8c", 0.25, 0.25, 0.25], ["Sb", "24g", 0, 0.1586, 0.3333]], "relaxed_in": "rVV10", "starting_structure": "a measured one from the Crystallography Open Database", "before_relaxation": {"space_group": "Im-3", "cell": {"a": 9.035}, "sites": [["Co", "8c", 0.25, 0.25, 0.25], ["Sb", "24g", 0, 0.1602, 0.3351]]}}, "values": {"volume_Å3_per_atom": 24.5, "density_g_per_cm3": 7.19, "formation_energy_eV_per_atom": -0.105, "band_gap_eV": 0.0, "magnetic_order": "none"}, "measured": ["Measured at an unlisted temperature: a = 9.035 Å (Acta Chemica Scandinavica A 28, 99, 1974; COD 9015513). The relaxed volume is 6.3% larger. In the measured cell, the relaxed fractional coordinates put every atom within 0.03 Å of its measured place."], "notes_on_the_results": {"notes": ["Relaxed CoSb₃: space group Im-3, 16 atoms in the primitive cell, 24.50 Å³ per atom, 7.19 g/cm³", "Neighbours: Co has 6 Sb at 2.57 Å [octahedron, angles 86 to 94°]. Sb has 2 Co at 2.57 Å (127° apart) and 2 Sb at 2.92 and 3.07 Å.", "Formation energy: −0.105 eV per atom, from ferromagnetic hcp Co (space group P6_3/mmc) and rhombohedral Sb (space group R-3m).", "Magnetism: no moments. No lower state came from starting with parallel spins.", "Band gap (rVV10): none, or under 0.05 eV, as the valence and conduction bands touch or nearly do. The density of states at the Fermi level, averaged over about 0.1 eV, is under 0.02 per eV per atom."]}, "run_times": {"this_calculation": ["VASP, rVV10 single point, 5 runs (16 atoms): from 74 s (4×4×4 k-mesh, light settings) to 2.8 min (4×4×4 k-mesh, spin-polarised, light settings) on 32 vCPUs, summing to 10 min.", "The learned potential PET-OMat, finite-difference Hessian to precondition DFT's relaxation (16 atoms): 11 s on 4 vCPUs (AMD EPYC).", "VASP, rVV10 relaxation (16 atoms, 4×4×4 k-mesh, 3 steps): 5.6 min on 32 vCPUs (AMD EPYC).", "VASP, rVV10 single point with band energies (16 atoms, 5×5×5 k-mesh, bands at 111 k-points): 17 min on 32 vCPUs (AMD EPYC).", "Together these used 17 vCPU-hours."]}}